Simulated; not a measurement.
{"formula": "Ca2CoRu3B4", "space_group": "P-4m2", "property": "electric field gradients and quadrupole couplings", "method": {"name": "r²SCAN", "program": "dft", "known_error": "In our tests on 74 crystals, 83 quadrupole couplings of various elements lay typically 10% from the measured ones, and within 25% four times in five, though small ones can be far off."}, "notes": ["The gradients are for atoms at rest. Vzz is the tensor's principal value of largest size. A coupling is the size of eQVzz/h, for the isotope's tabulated quadrupole moment Q (Stone, IAEA, INDC(NDS)-0833, 2021). A site's number counts its element's sites in the structure's order.", "The remaining notes are on the crystal's structure and ground state.", "r²SCAN puts the magnetic metals Cr, Fe and Co too low in energy beside many of their compounds, so one that has been made can seem unstable, most of all where that element is among its competing phases."], "structure": {"cell": {"a": 3.892, "c": 9.791}, "sites": [["Ca", "2g", 0, 0.5, 0.2453], ["Co", "1a", 0, 0, 0], ["Ru", "1b", 0.5, 0.5, 0], ["Ru", "1c", 0.5, 0.5, 0.5], ["Ru", "1d", 0, 0, 0.5], ["B", "2g", 0, 0.5, 0.5699], ["B", "2g", 0, 0.5, 0.936]], "relaxed_in": "r²SCAN", "starting_structure": "a calculated one, made by putting other elements into a structure from the Materials Project or the Crystallography Open Database and relaxing it with the learned potential PET-OMat"}, "values": {"sites": {"Ca": {"Vzz_1e21_V_per_m2": -4.53, "asymmetry": 0.23, "isotope": "43Ca", "quadrupole_coupling_size_MHz": 4.47, "highest_NQR_line_MHz": 0.954}, "Co": {"Vzz_1e21_V_per_m2": -0.67, "asymmetry": 0.0, "isotope": "59Co", "quadrupole_coupling_size_MHz": 6.8, "highest_NQR_line_MHz": 1.46}, "Ru1": {"Vzz_1e21_V_per_m2": 11.4, "asymmetry": 0.0, "isotope": "101Ru", "quadrupole_coupling_size_MHz": 127, "highest_NQR_line_MHz": 38.0}, "Ru2": {"Vzz_1e21_V_per_m2": 18.3, "asymmetry": 0.0, "isotope": "101Ru", "quadrupole_coupling_size_MHz": 204, "highest_NQR_line_MHz": 61.1}, "Ru3": {"Vzz_1e21_V_per_m2": 18.2, "asymmetry": 0.0, "isotope": "101Ru", "quadrupole_coupling_size_MHz": 203, "highest_NQR_line_MHz": 60.8}, "B1": {"Vzz_1e21_V_per_m2": 1.96, "asymmetry": 0.0, "Vzz_axis": "along c", "isotope": "11B", "quadrupole_coupling_size_MHz": 1.93, "highest_NQR_line_MHz": 0.963}, "B2": {"Vzz_1e21_V_per_m2": 1.61, "asymmetry": 0.29, "Vzz_axis": "along c", "isotope": "11B", "quadrupole_coupling_size_MHz": 1.58, "highest_NQR_line_MHz": 0.801}}}, "ground_state": {"method": "r²SCAN", "program": "dft", "energy_above_hull_meV_per_atom": 27, "magnetic_order": "none"}, "notes_on_the_results": {"notes": ["By Löwdin's projections, B1's p orbital along the axis of Vzz holds 0.68 electrons, and the two across it 0.89 each on average; B2's p orbital along the axis of Vzz holds 0.74 electrons, and the two across it 0.89 each on average. These counts move charge from anions to cations, so they compare only between sites with like neighbours, and to about 0.03 electron. In our tests such counts followed large changes of a gradient, but not always those of about 10%.", "At Ca, Co, Ru1, Ru2 and Ru3, a coarser mesh of k-points may change the gradient by up to a quarter, or by 0.04 × 10²¹ V/m² where it is small."]}, "run_times": {"this_property": ["r²SCAN single point with electric field gradients (10 atoms, 2,700 k-points): 28 s on 16 vCPUs (AMD EPYC).", "r²SCAN single point with electric field gradients (10 atoms, 1,280 k-points): 46 s on 4 vCPUs (AMD EPYC).", "r²SCAN single point (10 atoms, 588 k-points): 34 s on 4 vCPUs (AMD EPYC).", "Together these used 13 vCPU-minutes."]}}